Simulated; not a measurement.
{"subject": "A step of wet etching: the Si–N bond of Si(NH₂)₂(OH)–NHSiH₃, attacked in water by OH⁻, with 6 further water molecules", "context": "The cluster is a free molecule that stands for one site of silicon nitride, with no lattice to hold it. The etchant is met in TMAH, KOH and ammonia baths. Clusters and etchants are crossed systematically, so this needn't be a workable etch, and one step's rate isn't a film's etch rate.", "cluster_smiles": "N[Si:1](N)(O)[NH:2][SiH3]", "etchant_smiles": "[OH-:3]", "numbered_atoms": "1 is the centre, 2 leaves it, and 3 or an atom like it attacks. Protons on N, O, S and halogens are free to move, so the names are of the starting forms.", "total_charge": -1, "method": {"search": "A learned potential (OrbMol-v2), with a correction for the solvent that we fitted to DFT, searched at random for the complexes, intermediates and saddles, with protons passing directly or by way of the other molecules. It kept only paths on which the named etchant breaks the named bond, though a water may bind the centre too, and which leave the cluster's other bonds whole. So an attack by another of the molecules, on another bond or on a capping group may be faster. Most of that search ran on a quicker network that we taught to copy the potential, which then refined the lowest. All structures are closed shells, so no path by way of radicals, or of the solid's own electrons and holes, was searched.", "structures_and_vibrations": "B3LYP-D4 in PySCF, in a C-PCM continuum of water with SMD's radii (but at least 2 Å for metals), then converged the lowest candidates, followed each saddle downhill to both its ends by relaxations in short steps, and gave the vibrations, by differences of its forces. Its basis is def2-SVP on H to F, and def2-TZVP on heavier atoms without the main groups' f functions, with diffuse functions on N, chalcogens and halogens. Every structure, vibration and energy here is from DFT or beyond. ", "energies": "Final energies are single points by PySCF, in the def2-TZVPD basis with density fitting, in SMD's continuum of water at 25 °C, with SMD18's radii for Br and I and at least 2 Å for each metal. Elements past Kr have def2's scalar-relativistic core potentials, and there is no other relativity, no spin–orbit coupling and no counterpoise correction. The second continuum is C-PCM, with 1.2 times the van der Waals radii (1.32 Å for H, and at least 2.4 Å for metals) and no surface tensions. The values in a vacuum are on the same structures. There most ions with two or more negative charges don't bind their last electrons, which only the basis holds in. CCSD(T) is a composite estimate of its basis limit in a vacuum, with ωB97M-V's solvation energy added: Hartree–Fock in quadruple zeta, MP2's correlation extrapolated from triple and quadruple zeta (both by PySCF), and Psi4's DLPNO-CCSD(T) less its local MP2 in triple zeta, with its normal cut-offs, but for a tight one on pairs and looser ones on triples. The bases are jun-cc-pV(n+d)Z for H, B to F and Al to Cl, cc-pwCVnZ for the d block, and aug-cc-pwCVnZ less its highest diffuse shell for the heavier p block, with core potentials from Cu on. The d block's outer cores and the heavier p block's d shells are correlated, and other cores are frozen. On 14 small reactions of ours, the local approximation was 0.014 eV (0.6% of their mean size) from canonical CCSD(T) on average, and at most 0.04 eV (3%), and bound every complex a little too weakly.", "charges_and_bond_orders": "Charges, Wiberg's bond orders (both in intrinsic atomic orbitals) and frontier levels are ωB97M-V's in SMD. Atoms are numbered by their lines in that point's own structure, and angles are in degrees.", "free_energies": "A free energy adds to each method's energy the zero-point and thermal terms of a rigid rotor and harmonic oscillator, with Grimme's free-rotor entropy for soft modes, at 1 mol/L. Each state is the lowest arrangement that was found for it, with no symmetry number or entropy of conformers, so values are for one bond. Changes of conformer and of hydrogen bonds, the moves of protons away from an intermediate's centre or within the reactants' and products' complexes, and a metal's uptake of water are all taken to be fast.", "barriers_and_rates": "The barrier is the largest rise in free energy along the path, from the separate reactants, their complex, or any intermediate that is reached before that rise's top. B3LYP-D4, with estimated thermal terms, judges which minima off the path are so reached. But where such a minimum seemed deep enough to raise the barrier, and its way in lay within about 30 kJ/mol of that top, ωB97M-V at 25 °C settles it for all methods. Every method's barrier is along the path that is lowest by ωB97M-V, which needn't be its own lowest. Rates are Eyring's, with no tunnelling or recrossing. The continuum is that of pure water at 25 °C at every temperature, which is a rough stand-in for a hot or concentrated bath, and its own entropy is counted in the energy. Bringing molecules together costs a gas's entropy here, so a barrier from the separate reactants probably grows too fast with temperature, by roughly 15 kJ/mol in 100 K, and these rates give no reliable activation energy."}, "known_errors": "These calculations missed their check against measurements, in every method. On 31 measured rates of molecules in water, ωB97M-V's barriers are 13 kJ/mol (17%) off on average, which is over a hundredfold in rate. It orders 49 of 53 clearly different pairs of molecules' rates rightly, but its differences are about as far off as the measured ones are large. Against 19 etch rates of Si, Ge and their compounds, each taken as one site's barrier, it's 27 kJ/mol (30%) off, and orders only 16 of 21 clear pairs rightly, so it doesn't predict selectivities. Its 22 activation energies are 30 kJ/mol (51%) too low on average. No molecule tested an oxidation, fluoride's attack on Si, or any bond of Si or Ge but Si–O, and nothing tested HfO₂, ZrO₂, a low-k film or any III–V compound but AlN. For Si–N bonds, ωB97M-V's barriers are 38 kJ/mol (40%) too low on average against six etch rates of silicon nitride, and they wrongly make it faster than silica in dilute HF. Water's own path also runs in such a bath, so a barrier above water's doesn't mean that this etchant slows the step. In our own tests, three new searches in place of the one, with an earlier and less thorough way of following them up, moved 102 barriers by 4 kJ/mol (6%) on average, 13 of them by over 10, and by at most 26. Converging and vibrating the structures again in a triple-zeta basis on every atom moved 21 smaller cases' barriers by 1.2 kJ/mol (1.4%) on average, and by at most 4. The forces leave out the grid's response. Adding it, on a finer grid, moved 34 structures' free energies by 0.3 kJ/mol on average (0.4% of a typical barrier), and by at most 3.", "separate_reactants": {"about": "The zero of every level is the cluster alone at 1 mol/L, and the etchant together with its waters at 1 mol/L, each in the continuum. The etchant's waters are arranged as in a further search, for forms with fewer hydrogen bonds, whose softer vibrations lower the free energy. ", "cluster": {"centre": "Si2", "centre's_charge": 1.8, "centre's_neighbours": [{"atoms": "Si2–N5", "group": "NH(Si), which leaves", "length_ang": 1.723, "bond_order": 0.75, "charge": -1.21, "hydrogen_bonds_accepted": 0}, {"atoms": "Si2–N1", "group": "NH₂", "length_ang": 1.705, "bond_order": 0.84, "charge": -1.05, "hydrogen_bonds_accepted": 0, "angle_from_the_leaving_atom": 107}, {"atoms": "Si2–N3", "group": "NH₂", "length_ang": 1.713, "bond_order": 0.81, "charge": -1.06, "hydrogen_bonds_accepted": 0, "angle_from_the_leaving_atom": 121}, {"atoms": "Si2–O4", "group": "OH", "length_ang": 1.667, "bond_order": 0.7, "charge": -0.92, "hydrogen_bonds_accepted": 0, "angle_from_the_leaving_atom": 100}], "highest_filled_eV": -9.376, "lowest_empty_eV": 0.776}, "etchant_with_its_waters": {"molecules": "OH⁻ + 6 H₂O", "highest_filled_eV": -10.06}}, "mechanism": "associative: the centre takes a new group, and the bond breaks afterwards", "lowest_path_found": [{"point": "the reactants' complex", "molecules": "Si₂H₈N₃O⁻ + 7 H₂O", "free_energy_at_25_C_kJ_per_mol": {"ωB97M-V": 2.4, "PBE0-D3(BJ)": -3.4, "r²SCAN-D4": -6.0, "LC-ωPBE-D3(BJ)": 4.9, "ωB97M-V in C-PCM": 10.3}, "energy_without_thermal_terms_by_ωB97M-V_kJ_per_mol": -86.8, "centre": "Si2", "centre's_charge": 1.75, "centre's_neighbours": [{"atoms": "Si2–N5", "group": "NH(Si), which leaves", "length_ang": 1.733, "bond_order": 0.74, "charge": -1.19, "hydrogen_bonds_accepted": 0}, {"atoms": "Si2–N1", "group": "NH₂", "length_ang": 1.75, "bond_order": 0.73, "charge": -1.01, "hydrogen_bonds_accepted": 1, "angle_from_the_leaving_atom": 104}, {"atoms": "Si2–N3", "group": "NH₂", "length_ang": 1.748, "bond_order": 0.73, "charge": -1.02, "hydrogen_bonds_accepted": 1, "angle_from_the_leaving_atom": 104}, {"atoms": "Si2–O4", "group": "O", "length_ang": 1.606, "bond_order": 0.9, "charge": -1.04, "hydrogen_bonds_accepted": 3, "angle_from_the_leaving_atom": 117}], "imaginary_modes_counted_as_real_per_cm": ["29i"]}, {"point": "saddle 1", "what": "Between the two ends of its descents, Si2–O7 forms and H28 moves from O7 to O10.", "unstable_mode_per_cm": "98i", "that_mode_mostly_changes": ["Si2–O7"], "free_energy_at_25_C_kJ_per_mol": {"ωB97M-V": 55.9, "PBE0-D3(BJ)": 58.0, "r²SCAN-D4": 50.3, "LC-ωPBE-D3(BJ)": 62.3, "ωB97M-V in C-PCM": 60.0}, "energy_without_thermal_terms_by_ωB97M-V_kJ_per_mol": -32.6, "centre": "Si2", "centre's_charge": 1.76, "centre's_neighbours": [{"atoms": "Si2–N5", "group": "NH(Si), which leaves", "length_ang": 1.724, "bond_order": 0.75, "charge": -1.18, "hydrogen_bonds_accepted": 0}, {"atoms": "Si2–N1", "group": "NH₂", "length_ang": 1.742, "bond_order": 0.76, "charge": -1.02, "hydrogen_bonds_accepted": 1, "angle_from_the_leaving_atom": 118}, {"atoms": "Si2–N3", "group": "NH₂", "length_ang": 1.754, "bond_order": 0.73, "charge": -1.0, "hydrogen_bonds_accepted": 1, "angle_from_the_leaving_atom": 116}, {"atoms": "Si2–O4", "group": "OH", "length_ang": 1.701, "bond_order": 0.65, "charge": -0.93, "hydrogen_bonds_accepted": 0, "angle_from_the_leaving_atom": 95}, {"atoms": "Si2–O7", "group": "OH₂", "length_ang": 2.318, "bond_order": 0.21, "charge": -0.79, "hydrogen_bonds_accepted": 0, "angle_from_the_leaving_atom": 84}], "other_changing_bonds": [{"atoms": "O7–H28", "length_ang": 1.022, "bond_order": 0.67}]}, {"point": "intermediate 1", "what": "an adduct", "molecules": "Si₂H₁₀N₃O₂⁻ + 6 H₂O", "free_energy_at_25_C_kJ_per_mol": {"ωB97M-V": 20.2, "PBE0-D3(BJ)": 20.3, "r²SCAN-D4": 15.9, "LC-ωPBE-D3(BJ)": 21.6, "ωB97M-V in C-PCM": 30.6}, "energy_without_thermal_terms_by_ωB97M-V_kJ_per_mol": -74.1, "centre": "Si2", "centre's_charge": 1.73, "centre's_neighbours": [{"atoms": "Si2–N5", "group": "NH(Si), which leaves", "length_ang": 1.779, "bond_order": 0.68, "charge": -1.16, "hydrogen_bonds_accepted": 1}, {"atoms": "Si2–N1", "group": "NH₂", "length_ang": 1.77, "bond_order": 0.72, "charge": -0.98, "hydrogen_bonds_accepted": 1, "angle_from_the_leaving_atom": 119}, {"atoms": "Si2–N3", "group": "NH₂", "length_ang": 1.765, "bond_order": 0.73, "charge": -0.99, "hydrogen_bonds_accepted": 1, "angle_from_the_leaving_atom": 119}, {"atoms": "Si2–O4", "group": "OH", "length_ang": 1.819, "bond_order": 0.5, "charge": -0.87, "hydrogen_bonds_accepted": 2, "angle_from_the_leaving_atom": 92}, {"atoms": "Si2–O9", "group": "OH", "length_ang": 1.805, "bond_order": 0.51, "charge": -0.89, "hydrogen_bonds_accepted": 1, "angle_from_the_leaving_atom": 90}]}, {"point": "saddle 2", "what": "Between the two ends of its descents, H29 moves from O10 to N1.", "unstable_mode_per_cm": "788i", "that_mode_mostly_changes": ["O10–H29", "N1–H29"], "free_energy_at_25_C_kJ_per_mol": {"ωB97M-V": 44.2, "PBE0-D3(BJ)": 36.8, "r²SCAN-D4": 30.6, "LC-ωPBE-D3(BJ)": 41.8, "ωB97M-V in C-PCM": 53.5}, "energy_without_thermal_terms_by_ωB97M-V_kJ_per_mol": -46.8, "centre": "Si2", "centre's_charge": 1.74, "centre's_neighbours": [{"atoms": "Si2–N5", "group": "NH(Si), which leaves", "length_ang": 1.769, "bond_order": 0.71, "charge": -1.15, "hydrogen_bonds_accepted": 1}, {"atoms": "Si2–N1", "group": "NH₃", "length_ang": 1.839, "bond_order": 0.59, "charge": -0.85, "hydrogen_bonds_accepted": 0, "angle_from_the_leaving_atom": 117}, {"atoms": "Si2–N3", "group": "NH₂", "length_ang": 1.748, "bond_order": 0.77, "charge": -1.0, "hydrogen_bonds_accepted": 1, "angle_from_the_leaving_atom": 124}, {"atoms": "Si2–O4", "group": "OH", "length_ang": 1.804, "bond_order": 0.52, "charge": -0.87, "hydrogen_bonds_accepted": 2, "angle_from_the_leaving_atom": 92}, {"atoms": "Si2–O9", "group": "OH", "length_ang": 1.785, "bond_order": 0.53, "charge": -0.9, "hydrogen_bonds_accepted": 1, "angle_from_the_leaving_atom": 91}], "other_changing_bonds": [{"atoms": "N1–H29", "length_ang": 1.218, "bond_order": 0.51}, {"atoms": "O10–H29", "length_ang": 1.313, "bond_order": 0.35}]}, {"point": "intermediate 2", "what": "an adduct", "molecules": "Si₂H₁₁N₃O₂ + OH⁻ + 5 H₂O", "free_energy_at_25_C_kJ_per_mol": {"ωB97M-V": 8.4, "PBE0-D3(BJ)": 4.8, "r²SCAN-D4": -2.4, "LC-ωPBE-D3(BJ)": 9.2, "ωB97M-V in C-PCM": 14.8}, "energy_without_thermal_terms_by_ωB97M-V_kJ_per_mol": -89.1, "centre": "Si2", "centre's_charge": 1.75, "centre's_neighbours": [{"atoms": "Si2–N5", "group": "NH(Si), which leaves", "length_ang": 1.764, "bond_order": 0.7, "charge": -1.17, "hydrogen_bonds_accepted": 1}, {"atoms": "Si2–N1", "group": "NH₃", "length_ang": 2.057, "bond_order": 0.39, "charge": -0.77, "hydrogen_bonds_accepted": 0, "angle_from_the_leaving_atom": 87}, {"atoms": "Si2–N3", "group": "NH₂", "length_ang": 1.755, "bond_order": 0.73, "charge": -1.0, "hydrogen_bonds_accepted": 1, "angle_from_the_leaving_atom": 122}, {"atoms": "Si2–O4", "group": "OH", "length_ang": 1.747, "bond_order": 0.58, "charge": -0.94, "hydrogen_bonds_accepted": 0, "angle_from_the_leaving_atom": 93}, {"atoms": "Si2–O7", "group": "OH", "length_ang": 1.668, "bond_order": 0.73, "charge": -0.92, "hydrogen_bonds_accepted": 1, "angle_from_the_leaving_atom": 118}]}, {"point": "saddle 3", "what": "Between the two ends of its descents, H33 moves from O7 to O11.", "unstable_mode_per_cm": "802i", "that_mode_mostly_changes": ["O11–H33", "O7–H33"], "free_energy_at_25_C_kJ_per_mol": {"ωB97M-V": 6.8, "PBE0-D3(BJ)": 1.2, "r²SCAN-D4": -8.0, "LC-ωPBE-D3(BJ)": 6.9, "ωB97M-V in C-PCM": 12.5}, "energy_without_thermal_terms_by_ωB97M-V_kJ_per_mol": -81.7, "note": "By ωB97M-V, with the thermal terms, it lies under a neighbouring minimum, and so is no barrier from that side.", "centre": "Si2", "centre's_charge": 1.74, "centre's_neighbours": [{"atoms": "Si2–N5", "group": "NH(Si), which leaves", "length_ang": 1.77, "bond_order": 0.68, "charge": -1.17, "hydrogen_bonds_accepted": 1}, {"atoms": "Si2–N1", "group": "NH₃", "length_ang": 2.107, "bond_order": 0.35, "charge": -0.77, "hydrogen_bonds_accepted": 0, "angle_from_the_leaving_atom": 86}, {"atoms": "Si2–N3", "group": "NH₂", "length_ang": 1.763, "bond_order": 0.72, "charge": -1.0, "hydrogen_bonds_accepted": 1, "angle_from_the_leaving_atom": 120}, {"atoms": "Si2–O4", "group": "OH", "length_ang": 1.756, "bond_order": 0.57, "charge": -0.94, "hydrogen_bonds_accepted": 0, "angle_from_the_leaving_atom": 92}, {"atoms": "Si2–O7", "group": "OH", "length_ang": 1.639, "bond_order": 0.81, "charge": -0.99, "hydrogen_bonds_accepted": 1, "angle_from_the_leaving_atom": 119}], "other_changing_bonds": [{"atoms": "O7–H33", "length_ang": 1.207, "bond_order": 0.43}, {"atoms": "O11–H33", "length_ang": 1.214, "bond_order": 0.43}]}, {"point": "intermediate 3", "what": "an adduct", "molecules": "Si₂H₁₀N₃O₂⁻ + 6 H₂O", "free_energy_at_25_C_kJ_per_mol": {"ωB97M-V": -1.0, "PBE0-D3(BJ)": -1.5, "r²SCAN-D4": -8.0, "LC-ωPBE-D3(BJ)": -0.8, "ωB97M-V in C-PCM": 4.1}, "energy_without_thermal_terms_by_ωB97M-V_kJ_per_mol": -84.2, "centre": "Si2", "centre's_charge": 1.74, "centre's_neighbours": [{"atoms": "Si2–N5", "group": "NH(Si), which leaves", "length_ang": 1.747, "bond_order": 0.72, "charge": -1.18, "hydrogen_bonds_accepted": 0}, {"atoms": "Si2–N1", "group": "NH₃", "length_ang": 2.204, "bond_order": 0.3, "charge": -0.77, "hydrogen_bonds_accepted": 0, "angle_from_the_leaving_atom": 85}, {"atoms": "Si2–N3", "group": "NH₂", "length_ang": 1.764, "bond_order": 0.71, "charge": -1.0, "hydrogen_bonds_accepted": 1, "angle_from_the_leaving_atom": 117}, {"atoms": "Si2–O4", "group": "OH", "length_ang": 1.76, "bond_order": 0.56, "charge": -0.89, "hydrogen_bonds_accepted": 1, "angle_from_the_leaving_atom": 92}, {"atoms": "Si2–O7", "group": "O", "length_ang": 1.628, "bond_order": 0.84, "charge": -1.02, "hydrogen_bonds_accepted": 3, "angle_from_the_leaving_atom": 120}]}, {"point": "saddle 4", "what": "Between the two ends of its descents, H14 moves from O11 to N5.", "unstable_mode_per_cm": "984i", "that_mode_mostly_changes": ["O11–H14", "N5–H14"], "free_energy_at_25_C_kJ_per_mol": {"ωB97M-V": 36.8, "PBE0-D3(BJ)": 26.8, "r²SCAN-D4": 18.0, "LC-ωPBE-D3(BJ)": 32.2, "ωB97M-V in C-PCM": 44.5}, "energy_without_thermal_terms_by_ωB97M-V_kJ_per_mol": -39.0, "centre": "Si2", "centre's_charge": 1.74, "centre's_neighbours": [{"atoms": "Si2–N5", "group": "NH₂(Si), which leaves", "length_ang": 1.93, "bond_order": 0.49, "charge": -1.04, "hydrogen_bonds_accepted": 0}, {"atoms": "Si2–N1", "group": "NH₂", "length_ang": 1.761, "bond_order": 0.73, "charge": -1.0, "hydrogen_bonds_accepted": 1, "angle_from_the_leaving_atom": 92}, {"atoms": "Si2–N3", "group": "NH₃", "length_ang": 2.064, "bond_order": 0.36, "charge": -0.76, "hydrogen_bonds_accepted": 0, "angle_from_the_leaving_atom": 174}, {"atoms": "Si2–O4", "group": "O", "length_ang": 1.609, "bond_order": 0.88, "charge": -1.06, "hydrogen_bonds_accepted": 2, "angle_from_the_leaving_atom": 95}, {"atoms": "Si2–O7", "group": "OH", "length_ang": 1.692, "bond_order": 0.68, "charge": -0.91, "hydrogen_bonds_accepted": 1, "angle_from_the_leaving_atom": 93}], "other_changing_bonds": [{"atoms": "N5–H14", "length_ang": 1.245, "bond_order": 0.48}, {"atoms": "O11–H14", "length_ang": 1.273, "bond_order": 0.38}]}, {"point": "intermediate 4", "what": "an adduct", "molecules": "Si₂H₁₁N₃O₂ + OH⁻ + 5 H₂O", "free_energy_at_25_C_kJ_per_mol": {"ωB97M-V": 27.6, "PBE0-D3(BJ)": 23.0, "r²SCAN-D4": 14.0, "LC-ωPBE-D3(BJ)": 25.7, "ωB97M-V in C-PCM": 39.5}, "energy_without_thermal_terms_by_ωB97M-V_kJ_per_mol": -59.1, "centre": "Si2", "centre's_charge": 1.75, "centre's_neighbours": [{"atoms": "Si2–N5", "group": "NH₂(Si), which leaves", "length_ang": 2.056, "bond_order": 0.37, "charge": -0.93, "hydrogen_bonds_accepted": 0}, {"atoms": "Si2–N1", "group": "NH₂", "length_ang": 1.761, "bond_order": 0.72, "charge": -1.0, "hydrogen_bonds_accepted": 1, "angle_from_the_leaving_atom": 88}, {"atoms": "Si2–N3", "group": "NH₃", "length_ang": 2.004, "bond_order": 0.4, "charge": -0.76, "hydrogen_bonds_accepted": 0, "angle_from_the_leaving_atom": 176}, {"atoms": "Si2–O4", "group": "O", "length_ang": 1.607, "bond_order": 0.88, "charge": -1.07, "hydrogen_bonds_accepted": 2, "angle_from_the_leaving_atom": 90}, {"atoms": "Si2–O7", "group": "OH", "length_ang": 1.652, "bond_order": 0.76, "charge": -0.97, "hydrogen_bonds_accepted": 0, "angle_from_the_leaving_atom": 92}], "imaginary_modes_counted_as_real_per_cm": ["83i"]}, {"point": "saddle 5", "what": "Between the two ends of its descents, Si2–N5 breaks and H32 moves from O7 to O12.", "unstable_mode_per_cm": "161i", "that_mode_mostly_changes": ["Si2–N5"], "free_energy_at_25_C_kJ_per_mol": {"ωB97M-V": 28.3, "PBE0-D3(BJ)": 24.9, "r²SCAN-D4": 15.3, "LC-ωPBE-D3(BJ)": 28.9, "ωB97M-V in C-PCM": 42.8}, "energy_without_thermal_terms_by_ωB97M-V_kJ_per_mol": -50.9, "centre": "Si2", "centre's_charge": 1.77, "centre's_neighbours": [{"atoms": "Si2–N5", "group": "NH₂(Si), which leaves", "length_ang": 2.434, "bond_order": 0.2, "charge": -0.97, "hydrogen_bonds_accepted": 0}, {"atoms": "Si2–N1", "group": "NH₂", "length_ang": 1.751, "bond_order": 0.73, "charge": -1.01, "hydrogen_bonds_accepted": 1, "angle_from_the_leaving_atom": 83}, {"atoms": "Si2–N3", "group": "NH₃", "length_ang": 1.941, "bond_order": 0.44, "charge": -0.77, "hydrogen_bonds_accepted": 0, "angle_from_the_leaving_atom": 174}, {"atoms": "Si2–O4", "group": "O", "length_ang": 1.59, "bond_order": 0.94, "charge": -1.07, "hydrogen_bonds_accepted": 2, "angle_from_the_leaving_atom": 88}, {"atoms": "Si2–O7", "group": "OH", "length_ang": 1.63, "bond_order": 0.8, "charge": -0.97, "hydrogen_bonds_accepted": 0, "angle_from_the_leaving_atom": 86}], "other_changing_bonds": [{"atoms": "O7–H32", "length_ang": 1.043, "bond_order": 0.62}, {"atoms": "O12–H32", "length_ang": 1.485, "bond_order": 0.23}]}, {"point": "the products' complex", "molecules": "SiH₅N₂O₂⁻ + SiH₅N + 6 H₂O", "free_energy_at_25_C_kJ_per_mol": {"ωB97M-V": -25.1, "PBE0-D3(BJ)": -33.2, "r²SCAN-D4": -37.7, "LC-ωPBE-D3(BJ)": -20.5, "ωB97M-V in C-PCM": -26.1}, "energy_without_thermal_terms_by_ωB97M-V_kJ_per_mol": -112.3, "centre": "Si2", "centre's_charge": 1.8, "centre's_neighbours": [{"atoms": "Si2–N5", "group": "NH₂(Si), which leaves", "length_ang": 3.821, "bond_order": 0, "charge": -1.02, "hydrogen_bonds_accepted": 1}, {"atoms": "Si2–N1", "group": "NH₂", "length_ang": 1.745, "bond_order": 0.73, "charge": -1.03, "hydrogen_bonds_accepted": 1}, {"atoms": "Si2–N3", "group": "NH₂", "length_ang": 1.747, "bond_order": 0.71, "charge": -1.03, "hydrogen_bonds_accepted": 1}, {"atoms": "Si2–O4", "group": "OH", "length_ang": 1.663, "bond_order": 0.72, "charge": -0.95, "hydrogen_bonds_accepted": 0}, {"atoms": "Si2–O7", "group": "O", "length_ang": 1.595, "bond_order": 0.93, "charge": -1.05, "hydrogen_bonds_accepted": 3}]}], "barrier": {"at_25_C_kJ_per_mol": {"ωB97M-V": 55.9, "PBE0-D3(BJ)": 61.3, "r²SCAN-D4": 56.3, "LC-ωPBE-D3(BJ)": 62.3, "ωB97M-V in C-PCM": 60.0}, "range_over_the_methods_kJ_per_mol": 6.4, "that_range_as_percent_of_ωB97M-V's_barrier": 11, "by_ωB97M-V_it_runs": "from the separate reactants to saddle 1", "its_parts_by_ωB97M-V_kJ_per_mol": {"energy_in_a_vacuum": -35.7, "the_continuum": 3.1, "zero_point_energy": 20.4, "thermal_enthalpy": -8.8, "minus_T_times_entropy": 76.9}, "the_same_rise_by_the_structures'_B3LYP-D4_kJ_per_mol": 61.3}, "rates": [{"celsius": 25, "barrier_by_ωB97M-V_kJ_per_mol": 55.9, "log10_of_the_rate_per_second_with_1_mol_per_L_of_etchant": {"ωB97M-V": 3.0, "PBE0-D3(BJ)": 2.0, "r²SCAN-D4": 2.9, "LC-ωPBE-D3(BJ)": 1.9, "ωB97M-V in C-PCM": 2.3}, "log10_of_the_dilute_rate_constant_from_the_separate_reactants_by_ωB97M-V_L_per_mol_s": 3.0}, {"celsius": 80, "barrier_by_ωB97M-V_kJ_per_mol": 69.3, "log10_of_the_rate_per_second_with_1_mol_per_L_of_etchant": {"ωB97M-V": 2.6, "PBE0-D3(BJ)": 2.3, "r²SCAN-D4": 3.4, "LC-ωPBE-D3(BJ)": 1.7, "ωB97M-V in C-PCM": 2.0}}], "net_reaction": {"about": "That bond's reaction with the neutral reagent, between separate molecules in the continuum with no explicit water, each at 1 mol/L but for water, which is pure. Against eight measured equilibria, ωB97M-V's net reactions are 28 kJ/mol (109%) too favourable for the four in which HF replaces a borate's OH, and 6 (47%) off on average for the rest.", "smiles": "N[Si](N)(O)N[SiH3] + O >> N[SiH3] + N[Si](N)(O)O", "free_energy_at_25_C_kJ_per_mol": {"ωB97M-V": -39.7, "PBE0-D3(BJ)": -37.1, "r²SCAN-D4": -42.0, "LC-ωPBE-D3(BJ)": -36.2, "CCSD(T)": -38.1, "ωB97M-V in C-PCM": -42.7}, "energy_without_thermal_terms_by_ωB97M-V_kJ_per_mol": -24.9}, "other_saddles_or_held_points": {"about": "These are the structures' own B3LYP-D4 energies, with no thermal terms, above the reactants' complex. None is on the paths above.", "list": [{"between": ["an adduct", "an adduct"], "is_a_saddle": true, "energy_kJ_per_mol": 43.2, "changing_bonds_ang": ["O–H 1.18", "O–H 1.24"]}, {"between": ["an adduct", "an adduct"], "is_a_saddle": true, "energy_kJ_per_mol": 49.4, "changing_bonds_ang": ["O–H 1.20", "O–H 1.23"]}, {"between": ["intermediate 2", "an adduct"], "is_a_saddle": true, "energy_kJ_per_mol": 51.9, "changing_bonds_ang": ["N–H 1.20", "O–H 1.34"]}, {"between": ["the reactants' complex", "intermediate 3"], "is_a_saddle": true, "energy_kJ_per_mol": 92.1, "changing_bonds_ang": ["Si–O 2.45"]}]}, "starts_in_the_search": 8534, "series": ["Si–NHSiH₃, with NH₂ or OH on the centre, in which what changes is the number of OH groups on the centre", "Si(NH₂)₂(OH)–NHSiH₃ with each etchant"], "structures_ang": {"the separate cluster": ["N -0.468 0.579 2.081", "Si -0.015 0.574 0.437", "N 1.290 1.677 0.331", "O -1.118 1.071 -0.710", "N 0.180 -1.072 -0.034", "Si -0.251 -1.839 -1.521", "H -0.494 1.441 2.620", "H -1.112 -0.114 2.453", "H 1.650 1.953 -0.581", "H 2.042 1.643 1.017", "H -1.260 2.024 -0.802", "H 0.674 -1.667 0.631", "H -1.722 -1.955 -1.709", "H 0.326 -3.207 -1.509", "H 0.279 -1.109 -2.703"], "the reactants' complex": ["N -0.209 0.298 -2.601", "Si 0.445 0.636 -1.014", "N 1.587 1.952 -0.880", "O 1.164 -0.701 -0.490", "N -0.927 1.193 -0.114", "Si -1.135 2.356 1.140", "O -0.276 -2.925 -0.738", "O 3.810 -0.690 -0.266", "O -2.326 -1.542 -2.174", "O 2.495 1.754 1.834", "O -3.412 -1.008 0.383", "O 1.097 -0.771 2.136", "O -1.329 -2.199 1.723", "H 0.415 -0.197 -3.240", "H -0.613 1.092 -3.101", "H 1.258 2.881 -1.146", "H 2.489 1.795 -1.331", "H -1.021 -2.621 -1.301", "H -1.752 0.603 -0.244", "H -2.581 2.688 1.233", "H -0.707 1.895 2.490", "H -0.374 3.595 0.841", "H 0.311 -2.111 -0.682", "H 2.813 -0.696 -0.372", "H 3.967 -0.010 0.406", "H -1.621 -0.862 -2.355", "H -2.749 -1.251 -1.338", "H 2.060 0.915 2.089", "H 2.193 1.895 0.900", "H 1.151 -0.785 1.125", "H -3.709 -0.179 0.786", "H 1.730 -1.440 2.434", "H -2.681 -1.340 0.963", "H -0.984 -2.580 0.877", "H -0.579 -1.641 2.026"], "saddle 1": ["N 2.249 1.592 0.983", "Si 0.721 1.571 0.149", "N -0.703 2.201 0.956", "O 0.981 2.790 -1.010", "N 0.444 0.319 -1.005", "Si 0.652 0.392 -2.711", "O 0.376 -0.122 1.693", "O -2.255 -1.141 1.683", "O -2.884 0.907 -0.127", "O 1.420 -2.345 0.842", "O -2.565 -1.383 -1.779", "O -0.931 -2.879 -0.031", "O 3.549 -0.856 0.153", "H 2.252 1.346 1.971", "H 2.826 2.419 0.833", "H -0.809 1.979 1.945", "H -0.831 3.207 0.836", "H 1.275 3.648 -0.678", "H 0.171 -0.592 -0.651", "H 2.008 0.846 -3.119", "H 0.460 -0.983 -3.241", "H -0.323 1.280 -3.401", "H -0.569 -0.383 1.773", "H -2.612 -0.466 1.065", "H -1.889 -1.843 1.096", "H -3.679 1.442 0.014", "H -2.113 1.446 0.234", "H 0.835 -0.992 1.412", "H 1.642 -2.937 1.575", "H -1.951 -1.912 -1.224", "H -2.688 -0.555 -1.271", "H 0.034 -2.726 0.311", "H -1.068 -3.838 -0.045", "H 3.184 0.034 0.376", "H 2.792 -1.466 0.391"], "intermediate 1": ["N -1.172 -0.245 0.677", "Si 0.373 -0.099 -0.176", "N 0.919 1.450 -0.824", "O -0.534 -0.457 -1.711", "N 1.401 -1.538 -0.370", "Si 2.984 -1.671 0.320", "O -1.042 3.421 -0.541", "O 0.805 2.827 2.305", "O 1.222 0.320 1.360", "O -2.518 2.058 1.378", "O -0.246 -3.594 0.761", "O -1.769 -2.914 -1.589", "O -2.328 1.534 -2.340", "H -1.111 -0.584 1.636", "H -1.892 -0.784 0.198", "H 1.756 1.844 -0.397", "H 1.003 1.513 -1.837", "H 0.033 -0.470 -2.495", "H 1.307 -2.014 -1.267", "H 2.954 -1.975 1.773", "H 3.657 -2.817 -0.354", "H 3.854 -0.480 0.121", "H -0.314 2.739 -0.610", "H -1.611 3.073 0.183", "H 0.267 3.262 1.626", "H 1.022 -0.265 2.103", "H 0.946 1.908 1.951", "H -2.206 2.262 2.272", "H -2.010 1.228 1.113", "H 0.259 -4.417 0.683", "H 0.376 -2.887 0.449", "H -1.338 -3.280 -0.790", "H -1.348 -2.023 -1.683", "H -1.708 0.795 -2.116", "H -1.989 2.281 -1.807"], "saddle 2": ["N -1.076 -0.092 0.666", "Si 0.527 -0.004 -0.232", "N 1.034 1.530 -0.901", "O -0.418 -0.401 -1.716", "N 1.459 -1.502 -0.352", "Si 3.043 -1.710 0.323", "O -1.182 3.355 -0.779", "O 0.403 2.707 2.552", "O 1.352 0.424 1.292", "O -1.988 2.139 1.435", "O -0.307 -3.413 0.908", "O -1.763 -2.811 -1.498", "O -2.417 1.380 -2.375", "H -0.989 -0.617 1.540", "H -1.812 -0.553 0.126", "H 1.828 1.993 -0.463", "H 1.104 1.605 -1.913", "H 0.122 -0.441 -2.519", "H 1.313 -2.025 -1.217", "H 3.006 -1.939 1.790", "H 3.628 -2.926 -0.305", "H 3.974 -0.581 0.061", "H -0.363 2.799 -0.826", "H -1.608 3.012 0.057", "H -0.538 2.595 2.259", "H 1.202 -0.188 2.026", "H 0.842 1.940 2.115", "H -2.872 2.025 1.813", "H -1.531 0.980 1.023", "H 0.143 -4.271 0.914", "H 0.365 -2.777 0.559", "H -1.356 -3.148 -0.673", "H -1.300 -1.950 -1.640", "H -1.733 0.699 -2.164", "H -2.092 2.166 -1.881"], "intermediate 2": ["N 0.149 1.714 0.345", "Si 0.860 -0.211 0.480", "N 1.403 0.224 2.092", "O 1.522 -1.821 0.632", "N 1.825 0.138 -0.955", "Si 3.215 -0.807 -1.380", "O -0.704 -0.754 0.275", "O -0.808 0.011 3.781", "O -1.176 -2.589 -1.626", "O -0.050 -0.489 -3.120", "O -2.774 0.736 -0.006", "O -1.704 1.673 -2.225", "O -2.324 1.909 2.311", "H -0.326 1.876 -0.552", "H -0.543 1.924 1.076", "H 1.665 1.190 2.282", "H 2.107 -0.394 2.493", "H 1.044 -2.493 0.129", "H 1.872 1.103 -1.283", "H 3.903 -0.068 -2.477", "H 2.866 -2.148 -1.909", "H 4.209 -0.980 -0.288", "H 0.887 2.418 0.424", "H -1.178 -0.877 3.665", "H -0.006 0.035 3.180", "H -2.134 -2.720 -1.681", "H -1.041 -1.958 -0.867", "H -0.512 -1.279 -2.760", "H 0.613 -0.285 -2.420", "H -3.553 0.167 -0.078", "H -2.181 1.292 -1.423", "H -1.179 0.927 -2.583", "H -1.517 -0.133 0.169", "H -1.859 1.231 2.847", "H -2.572 1.439 1.453"], "saddle 3": ["N 0.161 1.740 0.348", "Si 0.839 -0.252 0.468", "N 1.399 0.195 2.078", "O 1.533 -1.858 0.612", "N 1.827 0.124 -0.952", "Si 3.218 -0.820 -1.370", "O -0.712 -0.737 0.253", "O -0.770 0.082 3.799", "O -1.196 -2.516 -1.615", "O -0.029 -0.468 -3.123", "O -2.701 0.620 -0.003", "O -1.752 1.645 -2.326", "O -2.416 1.869 2.378", "H -0.309 1.909 -0.548", "H -0.530 1.945 1.077", "H 1.690 1.157 2.244", "H 2.103 -0.429 2.470", "H 1.024 -2.533 0.143", "H 1.885 1.096 -1.256", "H 3.926 -0.065 -2.443", "H 2.875 -2.149 -1.933", "H 4.200 -1.018 -0.271", "H 0.902 2.440 0.433", "H -1.137 -0.813 3.753", "H 0.020 0.071 3.176", "H -2.159 -2.613 -1.667", "H -1.034 -1.873 -0.853", "H -0.509 -1.246 -2.759", "H 0.630 -0.270 -2.416", "H -3.442 0.002 -0.078", "H -2.180 1.266 -1.513", "H -1.174 0.921 -2.655", "H -1.698 -0.051 0.133", "H -1.879 1.230 2.896", "H -2.604 1.400 1.520"], "intermediate 3": ["N -0.776 1.711 0.969", "Si -0.261 -0.227 0.056", "N -1.265 -0.886 1.348", "O -0.037 -1.798 -0.707", "N -1.080 0.403 -1.353", "Si -1.136 -0.386 -2.879", "O 1.295 0.164 0.335", "O -3.735 -1.478 0.253", "O -2.034 -3.654 -0.601", "O 2.371 3.368 1.938", "O 1.935 0.735 2.790", "O 2.108 2.416 -0.687", "O 2.970 -1.611 -0.540", "H -1.778 1.910 1.040", "H -0.389 1.781 1.912", "H -1.025 -1.843 1.608", "H -1.386 -0.342 2.199", "H 0.896 -2.042 -0.809", "H -1.475 1.340 -1.336", "H -1.755 0.583 -3.832", "H -1.974 -1.612 -2.926", "H 0.196 -0.741 -3.441", "H -0.357 2.474 0.434", "H -3.839 -0.920 -0.532", "H -2.862 -1.184 0.657", "H -2.759 -3.047 -0.351", "H -1.256 -3.044 -0.662", "H 2.256 2.485 2.357", "H 1.800 1.516 -0.327", "H 1.695 0.467 1.839", "H 2.744 0.244 2.998", "H 2.952 2.240 -1.127", "H 2.322 3.153 0.978", "H 2.359 -0.874 -0.197", "H 3.279 -1.301 -1.404"], "saddle 4": ["N 0.279 -1.865 -1.637", "Si -0.105 -0.588 -0.486", "N -2.079 -1.135 -0.741", "O -0.220 -0.822 1.102", "N 1.735 -0.007 -0.422", "Si 2.658 -0.639 0.934", "O -0.621 0.871 -1.170", "O -1.404 -2.898 2.109", "O -0.099 3.284 1.693", "O 0.164 -0.701 -4.191", "O 1.415 2.479 -0.381", "O -0.354 0.873 3.030", "O -2.404 2.470 0.269", "H 1.685 1.236 -0.366", "H -0.363 -2.652 -1.719", "H -2.267 -2.081 -0.400", "H -2.411 -1.086 -1.708", "H -0.958 -2.078 1.706", "H 2.223 -0.168 -1.309", "H 4.101 -0.433 0.623", "H 2.465 -2.092 1.151", "H 2.358 0.116 2.168", "H 1.229 -2.233 -1.611", "H -2.293 -2.603 2.354", "H 0.513 3.058 0.940", "H 0.051 1.590 -1.093", "H -0.144 2.455 2.227", "H 0.390 -1.414 -4.806", "H 0.206 -1.126 -3.288", "H -2.671 -0.507 -0.192", "H 2.091 2.949 -0.889", "H -1.274 0.833 3.329", "H -0.302 0.216 2.248", "H -1.904 1.836 -0.292", "H -1.688 2.866 0.816"], "intermediate 4": ["N 1.145 0.802 1.582", "Si 0.151 0.796 0.128", "N 0.782 2.661 -0.246", "O -1.398 1.222 0.111", "N -0.372 -1.142 0.568", "Si -1.746 -1.249 1.706", "O 0.914 0.339 -1.264", "O 3.577 -0.335 0.821", "O -1.665 -2.316 -2.127", "O 2.289 -2.776 0.108", "O -2.766 0.265 -1.878", "O 0.961 -2.107 -2.086", "O -2.223 3.341 1.363", "H 1.359 1.708 1.997", "H 0.896 0.170 2.341", "H 0.407 2.966 -1.148", "H 1.800 2.756 -0.303", "H -1.900 2.523 0.856", "H -0.679 -1.563 -0.320", "H -1.594 -0.238 2.770", "H -1.714 -2.598 2.328", "H -3.008 -1.095 0.961", "H 2.732 0.115 1.116", "H 4.114 -0.411 1.623", "H 0.450 3.337 0.448", "H -2.017 -1.398 -2.113", "H 0.441 -1.710 0.844", "H 1.832 -2.548 -0.760", "H 2.784 -1.965 0.351", "H -0.665 -2.235 -2.213", "H -2.568 0.835 -2.635", "H 0.930 -0.632 -1.583", "H 1.447 -2.158 -2.921", "H -2.232 0.659 -1.105", "H -2.466 3.980 0.678"], "saddle 5": ["N 1.093 1.000 1.487", "Si 0.311 1.092 -0.077", "N 1.102 2.820 -0.469", "O -1.218 1.502 -0.223", "N -0.434 -1.150 0.508", "Si -1.791 -1.215 1.616", "O 1.112 0.390 -1.310", "O 3.453 -0.438 1.127", "O -1.566 -2.239 -2.570", "O 2.358 -2.847 0.090", "O -2.706 0.273 -1.963", "O 1.031 -2.021 -2.063", "O -2.520 2.601 1.766", "H 1.346 1.894 1.910", "H 0.628 0.447 2.204", "H 0.852 3.105 -1.421", "H 2.127 2.827 -0.422", "H -2.010 2.184 1.001", "H -0.677 -1.520 -0.414", "H -1.500 -0.332 2.770", "H -2.025 -2.588 2.140", "H -3.008 -0.765 0.910", "H 2.625 0.102 1.281", "H 3.841 -0.558 2.006", "H 0.766 3.563 0.153", "H -1.934 -1.348 -2.375", "H 0.392 -1.677 0.809", "H 1.886 -2.553 -0.748", "H 2.761 -2.029 0.451", "H -0.574 -2.159 -2.427", "H -3.528 0.058 -1.498", "H 1.055 -0.611 -1.597", "H 1.563 -2.068 -2.870", "H -2.131 0.743 -1.269", "H -2.678 3.515 1.488"], "the products' complex": ["N -1.487 -0.293 -2.596", "Si -0.068 0.106 -1.663", "N 0.692 1.523 -2.346", "O 1.028 -1.125 -1.884", "N -0.248 -2.088 1.460", "Si -1.329 -2.067 2.813", "O -0.459 0.344 -0.135", "O -2.794 1.038 0.779", "O 2.280 -1.021 2.136", "O 2.854 2.020 -0.593", "O -3.391 1.702 -1.914", "O 1.157 1.460 1.558", "O 3.343 -0.738 -0.431", "H -1.349 -0.367 -3.605", "H -1.997 -1.124 -2.291", "H 1.068 1.420 -3.290", "H 0.136 2.379 -2.321", "H 1.874 -1.043 -1.377", "H -0.198 -2.958 0.927", "H -1.112 -0.798 3.550", "H -1.014 -3.220 3.693", "H -2.778 -2.142 2.467", "H -0.348 -1.289 0.807", "H -3.285 0.224 0.966", "H -1.896 0.733 0.424", "H 1.963 -0.090 2.103", "H 1.448 -1.531 1.950", "H 2.358 1.996 0.255", "H 2.130 1.899 -1.268", "H -3.322 1.584 -0.942", "H -2.739 1.032 -2.249", "H 0.647 2.051 2.130", "H 0.494 1.050 0.903", "H 3.308 0.245 -0.505", "H 3.033 -0.913 0.490"]}, "run_times": ["search by a learned potential (OrbMol-v2) plus a model of solvation (35 atoms): 1,330 s on 32 vCPUs (AMD EPYC).", "convergence of saddles, with the descents to their ends, by B3LYP-D4 in C-PCM water, in PySCF, 11 runs (35 atoms): 548 to 1,242 s each on 16 vCPUs (AMD EPYC, Intel Xeon).", "relaxation of the lowest candidates by B3LYP-D4 in C-PCM water, in PySCF, 10 runs (35 atoms): 59 to 935 s each on 16 vCPUs (AMD EPYC, Intel Xeon).", "vibrations by B3LYP-D4 in C-PCM water, in PySCF, 11 runs (35 atoms): 698 to 1,300 s each on 32 vCPUs (AMD EPYC, Intel Xeon).", "def2-TZVPD single points in PySCF, in four functionals in SMD water, and in ωB97M-V also in C-PCM and a vacuum, 14 runs (35 atoms): 806 to 1,070 s each on 8 vCPUs (AMD EPYC, Intel Xeon).", "search by a learned potential (OrbMol-v2) plus a model of solvation, 3 runs (11 to 20 atoms): 59 to 803 s each on 16 vCPUs (AMD EPYC, Intel Xeon).", "relaxation of the lowest candidates by B3LYP-D4 in C-PCM water, in PySCF, 5 runs (3 to 20 atoms): 17 to 267 s each on 4 vCPUs (AMD EPYC).", "vibrations by B3LYP-D4 in C-PCM water, in PySCF, 2 runs (15 to 20 atoms): 123 to 323 s each on 16 vCPUs (AMD EPYC).", "search by a learned potential (OrbMol-v2) plus a model of solvation, 2 runs (3 to 7 atoms): 10 to 22 s each on 4 vCPUs (AMD EPYC).", "vibrations by B3LYP-D4 in C-PCM water, in PySCF, 3 runs (3 to 11 atoms): 7 to 155 s each on 4 vCPUs (AMD EPYC).", "def2-TZVPD single points in PySCF, in four functionals in SMD water, and in ωB97M-V also in C-PCM and a vacuum, 5 runs (3 to 20 atoms): 18 to 290 s each on 4 vCPUs (AMD EPYC)."]}